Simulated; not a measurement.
{"formula": "Ag2SiSe3", "space_group": "P2_1/c", "property": "point defect", "of": {"defect": "interstitial Si"}, "method": {"name": "HSE06 supercell at one k-point, with the atoms held where r²SCAN left them after a search in PBEsol, and corrected for its size", "program": "VASP 6.6.1, with our DFT code for the band gap and the permittivities, and pydefect 0.10.1 for the correction"}, "notes": ["Charges from +4 to −2 were calculated, in a supercell of 48 atoms whose images lie 9.8 Å apart. There, at one mean-value k-point, away from Γ, VASP relaxed 26 defect structures with PBEsol, and then, with r²SCAN, the best at each charge that the defect held. A relaxation stops, often at its first step in the second functional, once it is predicted to gain under 4 meV more in the first or 8 meV in the second, and that gain is counted. One that runs out of steps may have up to 50 meV left. The size correction (after Kumagai and Oba) uses a static permittivity of 10.3 to 12.2 by axis.", "VASP then ran HSE06 on six of the defect's structures and on the perfect cell, with the atoms held. Those are the states that were stable in r²SCAN or might become so, and the hybrid hasn't tested any other charge. The valence-band top is the perfect cell's highest level, moved by r²SCAN's step from its k-point to the true top, and the gap of 1.7 eV is HSE06's by our DFT code.", "The remaining notes are on the crystal's structure and ground state.", "r²SCAN puts Cu's and Ag's filled d levels too high, so such a compound's gap is typically 0.6 to 1.1 eV too narrow, and can close."], "caution": "Some of these results are doubtful; see the notes after them.", "structure": {"cell": {"a": 6.865, "b": 6.967, "c": 13.838, "beta": 117.86}, "sites": [["Ag", "4e", 0.013, 0.1344, 0.3654], ["Ag", "4e", 0.266, 0.5412, 0.7605], ["Si", "4e", 0.341, 0.6551, 0.4993], ["Se", "4e", 0.0387, 0.7473, 0.8476], ["Se", "4e", 0.3448, 0.1772, 0.0239], ["Se", "4e", 0.3874, 0.6964, 0.1523]], "relaxed_in": "r²SCAN", "starting_structure": "a guess, made by putting other elements into another crystal's structure, and relaxing or resizing it with learned potentials"}, "values": {"host_band_gap_eV": 1.68, "stable_charges": [2, 0, -1], "transition_levels": [{"charges": "+2/0", "above_valence_band_eV": 0.69, "below_conduction_band_eV": 1.0}, {"charges": "0/-1", "above_valence_band_eV": 1.51, "below_conduction_band_eV": 0.17}]}, "ground_state": {"method": "r²SCAN", "program": "our DFT code", "energy_above_hull_meV_per_atom": 18, "magnetic_order": "none"}, "notes_on_the_results": {"notes": ["As the Fermi level rises through the gap, the defect's charge goes from +2 to 0, then −1. (+2/0) lies 0.69 eV above the valence-band top and 1.00 eV below the conduction-band bottom. It takes more than one electron at once (negative U), and there the charge +1 lies 0.25 eV higher. (0/−1) lies 1.51 eV above the valence-band top and 0.17 eV below the conduction-band bottom.", "Counting from the valence-band top, the study from r²SCAN's energies, in the same gap, has (+2/0) at 0.58 eV; (0/−1) at 1.46 eV.", "At a charge of +2, it has 3 Se at 2.54 to 3.09 Å and 2 Ag at 2.62 Å. At a charge of 0, it has 1 Se at 2.18 Å, 1 Si at 2.31 Å and 2 Ag at 2.45 to 2.48 Å, and one Ag atom has moved 2.2 Å away from it. At a charge of −1, with one unpaired electron and 56% of the atoms' spin on one Si, one Ag and one Se, it has 1 Se at 2.28 Å, 2 Si at 2.31 to 2.37 Å and 1 Ag at 2.50 Å, and 2 Ag atoms have moved 1.3 to 1.5 Å off their sites.", "At a charge of +4 and −2 at least one starting structure didn't settle, or rearranged the whole cell, and is left out.", "Each charge's spin was chosen at a k-point that splits degenerate levels, and in PBEsol unless another came close there, so a higher one may be the true one. Only its likeliest places were calculated, so a lower one may have been missed. At a charge of 0 it has pushed one Ag so far that it may have taken that atom's site, and left that atom as the interstitial. The two may then cost less apart. Only the nearest neighbours are listed, so longer bonds may be left out.", "The remaining notes are on the crystal's structure and ground state.", "An estimate puts this formula's other structure higher. It rests on a stored DFT result in our DFT code's r²SCAN+rVV10, shifted by a fit to the scale of our DFT code's r²SCAN. Only the shift depends on a structure that a learned potential relaxed."], "on_the_method": {"known_error": "This sort of defect wasn't checked systematically, but donors' levels deeper than 0.1 eV were 0.3 eV from measured ones on average, and anion vacancies' 0.5 eV."}}, "run_times": {"this_property": ["Our DFT code, r²SCAN single point (24 atoms, 18 k-points): 22 s on 4 vCPUs (AMD EPYC).", "Our DFT code, HSE06 single point with band energies (24 atoms, 36 k-points, bands at 3 k-points): 8.3 min on 32 vCPUs (AMD EPYC).", "Our DFT code, r²SCAN single point with band energies (24 atoms, 36 k-points, bands at 4 k-points): 13 s on 16 vCPUs (AMD EPYC).", "Our DFT code, r²SCAN DFPT Γ-point phonons, permittivity and Born charges with their ground state (24 atoms, 48 k-points, further k-points of its own for the field's response): 8.9 min on 16 vCPUs (AMD EPYC).", "pydefect, finite-size charge corrections, 32 runs: 2 to 5 s each on 4 vCPUs, summing to 89 s.", "Its runs, timed or not, include those on the perfect crystal, and the semilocal search for the defect's structures."]}}